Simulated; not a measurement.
{"material": "amorphous SiO₂/largely crystalline HfO₂ with an oxide layer of 75% La and 25% Sm", "family": "dipole layers between amorphous silica and largely crystalline hafnia", "design": {"dopant": "La", "codopant": "Sm", "share": 25}, "added_cations_1e14_per_cm2": {"La": 5.44, "Sm": 1.81}, "method": "Learned potentials made this structure. NEP89 quenched the two films, and PET-MAD relaxed them, and then, with every mass set to 25 u, melted the middle of the stack at 5000 K, held it at 3200 K for 4.5 ps, cooled it to 1400 K in 9 ps and then to 100 K, and relaxed it. r²SCAN in our DFT code at 500 eV (PAW, Γ point, dipole correction) then relaxed it for up to 12 steps, towards 0.12 eV/Å. Atoms tagged 0 stayed where the potentials put them, and those tagged 2 moved as one body. The undoped stacks' and crystalline oxides' values were calculated beforehand in our DFT code, with the same PAW files. A threshold shift is the vacuum step of a blank, which is the same stack with a layer of HfO₂, less this stack's. The learned potential is poor for open 4f shells, so it melted Y in place of Sm, and only the DFT relaxation tells the two apart. There Sm is trivalent, with its 4f electrons held in the core, so their levels are left out of the gap.", "check_against_measurements": "This method missed its check: for six elements, differences between mean shifts were 0.32 V off, where 0.25 was allowed and predicting no change gives 0.44. That supports a large change's direction, and not its size. The other quantities are unchecked. No measured shift was compared for Sm.", "limits": "There is no silicon channel, gate metal or fixed charge, and the layer was put at the interface by hand. The potentials have no explicit long-range electrostatics. PET-MAD's energies favour large dipoles more than r²SCAN's do, so it probably exaggerates differences between layers. The slab's free faces can set its gap. The melt's height is fixed by an assumed volume for each oxide, which the added thickness mostly repeats.", "note": "This is one small glass. Its step scatters from glass to glass by 0.6 to 1.2 V, depending on the layer, so only the mean of many is a prediction. A state's shares are as our DFT code divides it among the atoms, and another division would give other shares.", "caution": "Some of these results are doubtful; see the notes after them.", "zero_of_the_shifts": "The blank only adds HfO₂ to HfO₂, which should shift nothing, yet its vacuum step lies 0.26 ± 0.05 V from that of the stack with no layer, for an unknown cause. So the zero of these shifts is unsure by about that much, and those from the blank were mostly more negative than the measured ones.", "threshold_shift_of_all_cells_V": {"mean": -0.629, "standard_error": 0.072, "cells": 127, "mean_from_the_stack_with_no_layer": -0.373}, "r2SCAN": {"vacuum_step_hafnia_less_silica_eV": -0.996, "slab_gap_eV": 4.364, "highest_filled_state_shares": {"Si": 0.01, "O": 0.89, "Hf": 0.02, "La": 0.08, "Sm": 0.0}, "lowest_empty_state_shares": {"Si": 0.01, "O": 0.22, "Hf": 0.08, "La": 0.69, "Sm": 0.0}, "threshold_shift_V": 0.374, "largest_force_left_eV_per_angstrom": 0.072, "dopants": {"La": {"effective_coordination_number": 4.35, "oxygen_bond_angstrom": 2.38, "share_of_its_oxygens_on_Si": 0.48, "share_of_its_oxygens_on_Hf": 0.52}, "Sm": {"effective_coordination_number": 6.21, "oxygen_bond_angstrom": 2.342, "share_of_its_oxygens_on_Si": 0.17, "share_of_its_oxygens_on_Hf": 0.83}}, "Si_O_Si_bridges": 40, "oxygens_on_one_Si": 15, "O_O_bonds": 0}, "structure_from_the_learned_potentials": {"cell_angstrom": [10.5, 10.5, 30.0], "elements": "Si O O Si Si O O O O Si O O O Si O Si O Si O O O O Si O Si Si Si Si O O Si O O O Si Si Si Si O O O O Si O O O Si O O O O O O O O Si O O O O O O O O O Si O Si O Si O Si O O O Hf O O Hf O Hf Hf Hf O O Hf Hf O Hf O O O Hf O Hf O O O O O Hf Hf O O Hf O Hf O O O O O O Hf Hf O O Hf O O O O O Hf O Hf O O O Hf O Hf O O O Hf Hf O O Hf O O O O O La O O O La O O La Sm O O O La O Sm La O O La", "tags": "01111010111010101101110001110011001101001000010100111111110111100010000121221121212121122221121111212221221111211112212212112222221221121211212111111111111111111111", "positions_angstrom": [[6.169, 8.598, 8.781], [3.751, 7.981, 14.228], [9.832, 3.29, 9.843], [9.05, 1.502, 12.018], [5.092, 4.096, 13.123], [3.147, 6.063, 7.022], [0.921, 5.077, 11.074], [7.966, 6.501, 6.278], [5.176, 8.086, 9.889], [7.438, 5.802, 12.0], [3.633, 5.935, 18.661], [3.481, 0.656, 8.441], [3.964, 5.014, 13.905], [1.668, 5.991, 7.712], [5.573, 7.13, 12.251], [1.436, 3.488, 6.412], [0.19, 8.506, 18.911], [2.705, 8.379, 13.02], [7.749, 8.847, 8.972], [9.309, 0.434, 13.152], [4.971, 1.188, 10.484], [9.65, 8.182, 10.857], [9.06, 3.06, 6.758], [9.16, 4.525, 7.403], [2.323, 1.757, 8.629], [10.094, 4.162, 11.166], [2.663, 4.742, 14.912], [1.899, 6.363, 10.841], [2.502, 4.258, 5.399], [5.231, 5.897, 5.622], [8.598, 7.657, 9.801], [6.214, 4.739, 12.139], [0.892, 1.212, 9.15], [1.892, 6.64, 9.191], [4.488, 7.512, 11.173], [0.494, 2.976, 13.87], [6.396, 6.218, 6.765], [7.274, 0.208, 17.072], [6.425, 4.864, 7.703], [9.197, 1.808, 7.792], [7.604, 6.516, 13.489], [5.918, 7.503, 7.621], [6.14, 3.351, 7.126], [2.119, 2.193, 7.076], [5.834, 2.175, 8.195], [2.904, 2.71, 9.846], [3.899, 4.96, 6.049], [1.616, 7.348, 12.22], [10.445, 3.09, 5.818], [4.702, 3.563, 6.377], [8.795, 10.112, 17.099], [2.708, 1.105, 11.968], [8.864, 4.941, 11.814], [10.347, 2.824, 12.262], [3.518, 6.211, 10.994], [3.711, 2.038, 11.106], [4.286, 3.091, 12.153], [9.222, 0.9, 10.502], [7.493, 2.953, 6.243], [2.363, 6.07, 15.812], [7.514, 6.718, 10.647], [6.965, 9.309, 13.912], [3.644, 8.781, 11.756], [9.209, 6.753, 8.609], [0.376, 6.528, 6.791], [5.028, 0.92, 8.86], [5.875, 3.322, 14.311], [9.854, 1.72, 9.274], [5.696, 10.062, 8.36], [9.309, 6.097, 7.161], [1.32, 4.409, 7.772], [2.56, 0.703, 13.55], [7.373, 10.033, 22.783], [9.866, 7.595, 14.977], [2.12, 2.298, 24.548], [5.624, 3.669, 23.073], [2.139, 6.059, 20.764], [2.126, 8.632, 20.733], [3.875, 6.252, 24.176], [2.182, 8.852, 17.159], [2.123, 3.668, 23.075], [5.885, 7.723, 14.092], [9.123, 8.919, 23.076], [5.565, 8.659, 20.953], [5.626, 5.107, 24.599], [5.586, 9.84, 19.24], [0.364, 7.213, 20.505], [7.372, 7.507, 22.592], [0.375, 6.254, 24.176], [0.37, 7.506, 22.591], [9.123, 7.549, 24.549], [9.148, 6.122, 20.707], [3.883, 7.212, 20.473], [5.625, 10.357, 24.599], [2.108, 9.806, 18.987], [7.373, 8.698, 19.097], [1.869, 9.686, 13.524], [9.187, 3.389, 20.93], [2.12, 7.547, 24.551], [3.826, 0.556, 18.729], [2.122, 8.918, 23.077], [7.375, 6.254, 24.175], [3.868, 7.506, 22.592], [3.683, 3.242, 18.894], [0.373, 1.005, 24.174], [0.373, 10.032, 22.785], [0.39, 1.947, 20.463], [9.156, 4.379, 17.126], [5.598, 0.838, 20.619], [9.73, 3.008, 14.823], [0.369, 2.256, 22.589], [2.816, 3.491, 15.914], [2.095, 3.381, 20.937], [9.089, 4.67, 19.197], [9.132, 9.83, 19.226], [9.123, 10.357, 24.599], [3.867, 2.256, 22.59], [7.339, 2.04, 20.491], [0.375, 4.783, 22.786], [2.124, 10.356, 24.6], [5.608, 3.321, 20.913], [5.621, 2.299, 24.545], [5.589, 6.17, 20.629], [2.112, 4.629, 19.312], [2.126, 5.106, 24.601], [3.874, 1.005, 24.174], [9.12, 2.299, 24.545], [3.874, 4.782, 22.786], [5.621, 7.548, 24.547], [9.124, 3.67, 23.073], [5.665, 4.004, 16.97], [7.374, 1.005, 24.172], [3.873, 10.032, 22.786], [7.547, 3.293, 18.996], [9.094, 0.861, 20.558], [5.623, 8.92, 23.075], [3.832, 1.939, 20.453], [7.369, 2.258, 22.589], [7.238, 1.466, 16.054], [7.368, 7.213, 20.462], [9.124, 5.107, 24.599], [9.174, 8.642, 20.952], [7.374, 4.784, 22.783], [4.08, 8.477, 18.874], [1.394, 4.323, 13.906], [4.434, 2.156, 16.625], [0.428, 3.257, 18.888], [7.491, 5.921, 18.815], [1.379, 1.652, 14.178], [0.406, 7.281, 16.748], [0.397, 0.566, 18.722], [3.95, 0.849, 14.348], [7.296, 4.855, 15.768], [3.877, 7.432, 16.816], [7.254, 0.72, 18.692], [7.649, 2.203, 12.182], [0.447, 5.832, 18.852], [9.813, 2.18, 16.916], [5.835, 6.832, 15.86], [5.635, 4.606, 19.06], [6.473, 1.063, 13.731], [2.107, 0.837, 20.604], [5.875, 9.89, 17.053], [9.384, 8.588, 13.129]]}, "structure_after_r2SCAN": {"cell_angstrom": [10.5, 10.5, 30.0], "elements": "Si O O Si Si O O O O Si O O O Si O Si O Si O O O O Si O Si Si Si Si O O Si O O O Si Si Si Si O O O O Si O O O Si O O O O O O O O Si O O O O O O O O O Si O Si O Si O Si O O O Hf O O Hf O Hf Hf Hf O O Hf Hf O Hf O O O Hf O Hf O O O O O Hf Hf O O Hf O Hf O O O O O O Hf Hf O O Hf O O O O O Hf O Hf O O O Hf O Hf O O O Hf Hf O O Hf O O O O O La O O O La O O La Sm O O O La O Sm La O O La", "tags": "01111010111010101101110001110011001101001000010100111111110111100010000121221121212121122221121111212221221111211112212212112222221221121211212111111111111111111111", "positions_angstrom": [[6.169, 8.598, 8.781], [3.813, 7.904, 14.182], [9.828, 3.28, 9.812], [9.074, 1.454, 11.979], [5.123, 4.019, 13.06], [3.147, 6.063, 7.022], [0.942, 5.023, 11.047], [7.966, 6.501, 6.278], [5.17, 8.091, 9.88], [7.435, 5.732, 11.905], [3.693, 5.738, 18.573], [3.481, 0.656, 8.441], [4.017, 4.95, 13.85], [1.668, 5.991, 7.712], [5.586, 7.078, 12.192], [1.436, 3.488, 6.412], [0.261, 8.295, 18.827], [2.736, 8.297, 13.005], [7.749, 8.847, 8.972], [9.303, 0.383, 13.115], [4.969, 1.162, 10.485], [9.585, 8.135, 10.905], [9.06, 3.06, 6.758], [9.16, 4.525, 7.403], [2.323, 1.757, 8.629], [10.112, 4.121, 11.142], [2.703, 4.624, 14.815], [1.913, 6.311, 10.829], [2.502, 4.258, 5.399], [5.231, 5.897, 5.622], [8.574, 7.638, 9.796], [6.208, 4.674, 12.045], [0.892, 1.212, 9.15], [1.892, 6.64, 9.191], [4.488, 7.462, 11.135], [0.51, 2.892, 13.815], [6.396, 6.218, 6.765], [7.314, -0.042, 16.946], [6.425, 4.864, 7.703], [9.197, 1.808, 7.792], [7.619, 6.436, 13.387], [5.918, 7.503, 7.621], [6.14, 3.351, 7.126], [2.119, 2.193, 7.076], [5.834, 2.175, 8.195], [2.907, 2.707, 9.84], [3.899, 4.96, 6.049], [1.636, 7.267, 12.223], [10.445, 3.09, 5.818], [4.702, 3.563, 6.377], [8.853, 9.906, 16.981], [2.684, 1.027, 11.917], [8.875, 4.897, 11.765], [10.361, 2.761, 12.213], [3.531, 6.153, 10.956], [3.687, 1.99, 11.09], [4.242, 3.038, 12.143], [9.238, 0.853, 10.47], [7.493, 2.953, 6.243], [2.363, 5.943, 15.701], [7.484, 6.64, 10.553], [7.047, 9.217, 13.848], [3.634, 8.721, 11.725], [9.209, 6.753, 8.609], [0.376, 6.528, 6.791], [5.028, 0.92, 8.86], [5.931, 3.214, 14.2], [9.854, 1.72, 9.274], [5.696, 10.062, 8.36], [9.309, 6.097, 7.161], [1.32, 4.409, 7.772], [2.559, 0.619, 13.5], [7.458, 9.785, 22.675], [9.714, 7.309, 15.0], [2.204, 2.05, 24.441], [5.708, 3.421, 22.966], [2.224, 5.818, 20.687], [2.192, 8.399, 20.648], [3.96, 6.005, 24.068], [2.184, 8.706, 17.062], [2.208, 3.42, 22.968], [5.969, 7.631, 14.031], [9.207, 8.671, 22.968], [5.645, 8.45, 20.845], [5.711, 4.86, 24.492], [5.65, 9.626, 19.142], [0.453, 6.992, 20.416], [7.456, 7.259, 22.484], [0.46, 6.006, 24.068], [0.455, 7.258, 22.484], [9.208, 7.301, 24.441], [9.245, 5.896, 20.642], [3.95, 6.992, 20.38], [5.71, 10.11, 24.491], [2.176, 9.599, 18.895], [7.448, 8.492, 18.996], [1.882, 9.593, 13.512], [9.28, 3.16, 20.834], [2.205, 7.3, 24.443], [3.907, 0.353, 18.63], [2.207, 8.67, 22.97], [7.46, 6.006, 24.068], [3.953, 7.258, 22.485], [3.755, 3.023, 18.768], [0.458, 0.757, 24.066], [0.458, 9.784, 22.678], [0.463, 1.725, 20.352], [9.268, 4.272, 17.042], [5.683, 0.614, 20.514], [9.741, 2.952, 14.759], [0.454, 2.008, 22.482], [2.891, 3.376, 15.806], [2.179, 3.146, 20.822], [9.197, 4.473, 19.124], [9.21, 9.612, 19.112], [9.208, 10.109, 24.492], [3.951, 2.008, 22.482], [7.422, 1.809, 20.376], [0.46, 4.535, 22.679], [2.209, 10.109, 24.492], [5.705, 3.083, 20.799], [5.705, 2.051, 24.437], [5.676, 5.986, 20.542], [2.193, 4.41, 19.214], [2.211, 4.858, 24.493], [3.958, 0.757, 24.066], [9.205, 2.051, 24.437], [3.958, 4.534, 22.678], [5.706, 7.301, 24.44], [9.208, 3.422, 22.966], [5.845, 3.821, 16.788], [7.459, 0.758, 24.064], [3.957, 9.784, 22.678], [7.715, 3.038, 18.854], [9.155, 0.631, 20.447], [5.707, 8.672, 22.967], [3.91, 1.712, 20.334], [7.454, 2.01, 22.481], [7.242, 1.224, 15.932], [7.464, 7.012, 20.367], [9.209, 4.86, 24.492], [9.247, 8.419, 20.842], [7.459, 4.537, 22.676], [4.103, 8.301, 18.809], [1.444, 4.21, 13.804], [4.536, 2.034, 16.488], [0.497, 3.05, 18.78], [7.625, 5.743, 18.728], [1.368, 1.552, 14.128], [0.425, 7.051, 16.685], [0.45, 0.367, 18.623], [3.962, 0.746, 14.274], [7.48, 4.78, 15.601], [3.96, 7.303, 16.707], [7.287, 0.504, 18.554], [7.677, 2.168, 12.109], [0.542, 5.628, 18.771], [9.766, 2.017, 16.849], [5.97, 6.668, 15.741], [5.734, 4.409, 18.928], [6.5, 0.957, 13.592], [2.182, 0.612, 20.494], [5.931, 9.608, 16.94], [9.439, 8.514, 13.18]]}, "notes_on_the_results": {"known_limit": "Where our DFT code holds a lanthanide's 4f shell in the core, it uses pslibrary's PAW files with an added f projector. That projector was set by agreement with VASP, so a repeat in VASP isn't wholly independent. "}, "run_times": ["melt and quench of 2 cells with the learned potential PET-MAD, 64 runs (164 atoms): 2,258 to 6,462 s each on 4 vCPUs (AMD EPYC, Intel Xeon).", "r²SCAN relaxation in our DFT code, 128 runs (164 atoms): 135 to 974 s each on 16 vCPUs (AMD EPYC, Intel Xeon).", "HSE06 single point in our DFT code, 4 runs (164 atoms): 419 to 680 s each on 16 vCPUs (AMD EPYC, Intel Xeon)."]}